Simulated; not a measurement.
{"formula": "Sr2MnZrO6", "space_group": "Fm-3m", "property": "Raman spectrum", "method": {"name": "harmonic modes at Γ, from force constants by displacements in r²SCAN+U, and Raman tensors by perturbation theory in PBEsol, with Placzek's formula for a powder's areas at 532 nm and 300 K, off resonance", "program": "The DFT code, with our own scripts for the modes, their symmetries and their areas", "known_error": "In our tests on 11 magnets with a gap, ten of them with a U, half of 62 measured Raman lines were met within 1.2%, and nine in ten within 3.8%; none of those crystals had an imaginary mode at Γ."}, "notes": ["Strongest means of largest area. Widths aren't calculated, and a narrow line may stand taller.", "At third order the DFT code takes a magnet only in a GGA without a U, whose gap is usually far too narrow, and the response may then be several times too large. So the lines' areas, the permittivity and any longitudinal frequency are unsettled, and nothing that rests on them counts as a value.", "Only a few kinds of bond are examined in naming a mode's motion, so it may also stretch others.", "The magnetic order has less symmetry than the atoms, and the modes are averaged over its domains, so any splitting that it causes is left out.", "Scattering by magnons is left out.", "The remaining notes are on the crystal's structure and ground state.", "In our tests on oxides, the gap in r²SCAN with a U missed measured ones by 0.5 eV on average, and was about as often too wide as too narrow.", "r²SCAN+U can choose the wrong magnetic order, or give one to a crystal that really has none."], "caution": "Some of these results are doubtful; see the notes after them.", "structure": {"cell": {"a": 7.918}, "sites": [["Sr", "8c", 0.25, 0.25, 0.25], ["Mn", "4a", 0, 0, 0], ["Zr", "4b", 0.5, 0.5, 0.5], ["O", "24e", 0.2394, 0, 0]], "relaxed_in": "r²SCAN+U (U = 1.7 eV on Mn)", "starting_structure": "a calculated one from the Materials Project"}, "values": {"lines_allowed_by_symmetry": 4, "strongest_line_cm-1": null, "strongest_line_percent_of_area": null, "strongest_line_efficiency_1e-9_per_cm_per_sr": null, "total_efficiency_1e-9_per_cm_per_sr": null, "lines": [{"frequency_cm-1": 125, "symmetry": "T2g", "area_percent_of_strongest": null, "kinetic_energy_and_motion": "Sr 99%"}, {"frequency_cm-1": 417, "symmetry": "T2g", "area_percent_of_strongest": null, "kinetic_energy_and_motion": "O 99%"}, {"frequency_cm-1": 606, "symmetry": "Eg", "area_percent_of_strongest": null, "kinetic_energy_and_motion": "O 100%; stretches Mn–O"}, {"frequency_cm-1": 829, "symmetry": "A1g", "area_percent_of_strongest": null, "kinetic_energy_and_motion": "O 100%; stretches Mn–O"}], "optical_modes_by_where_symmetry_allows_them": {"Raman": "A1g + Eg + 2T2g", "infrared": "4T1u", "neither Raman nor infrared": "T1g + T2u"}, "mean_electronic_permittivity_in_PBEsol": null}, "ground_state": {"method": "r²SCAN+U", "program": "dft", "energy_above_hull_meV_per_atom": 0, "magnetic_order": "antiferromagnetic"}, "notes_on_the_results": {"notes": ["By the unsettled areas, the line of largest area, at 606 cm⁻¹ and of symmetry Eg, has an efficiency of 114 × 10⁻⁹ per cm and steradian, and 36% of the area of all the lines. Together, they have 319 × 10⁻⁹ per cm and steradian.", "The line at 417 cm⁻¹ is 86% as strong as the strongest, so a small error could make them change places.", "With a least direct gap of only 1.52 eV in PBEsol, the Raman strengths are rough, and in our test a gap of 1.2 eV gave ZnO the wrong strongest line. They grow fast as a gap narrows, so any error in the gap shows in them, and a laser of 2.33 eV that is near the real gap, or above it, gives other strengths, by resonance.", "An imaginary frequency means that in r²SCAN+U the crystal would distort along that vibration. Moving the atoms along the vibration at 90i cm⁻¹ would lower the space group to I4/m, R-3 or C2/m, or further, depending on how its components are combined.", "An imaginary mode, T1g at 90i cm⁻¹, isn't Raman-active, and so isn't among the lines.", "Its harmonic spectrum, by frozen waves, has a mode of 91i cm⁻¹ at Γ, so the crystal may distort at 0 K, and all of this is for the undistorted structure.", "The remaining notes are on the crystal's structure and ground state.", "In rougher runs, whose k-points may differ, another magnetic order lies only 0.7 meV per Mn above the one that is given, and has a gap in r²SCAN+U that is about 0.5 eV wider."]}, "run_times": {"this_property": ["r²SCAN+U finite-difference Γ-point phonons with their ground state (20 atoms, 64 k-points, spin-polarised): 83 s on 16 vCPUs (AMD EPYC).", "PBEsol single point, 2 runs (20 atoms, spin-polarised): 8 s (36 k-points) and 22 s (150 k-points) on 4 vCPUs (AMD EPYC).", "PBEsol DFPT Raman tensors and χ⁽²⁾ with their ground state (20 atoms, 48 k-points, 384-point k-mesh for the field's response in a reduced basis, spin-polarised): 23 min on 16 vCPUs (AMD EPYC).", "PBEsol single point with band energies (20 atoms, 150 k-points, bands at 50 k-points, spin-polarised): 16 s on 16 vCPUs (AMD EPYC).", "PBEsol single point with band energies (20 atoms, 150 k-points, bands at 16 k-points, spin-polarised): 32 s on 4 vCPUs (AMD EPYC).", "Together these used 6.6 vCPU-hours."]}}